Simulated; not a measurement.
{"formula": "La3Au2Ge4", "space_group": "C2/m", "property": "electric field gradients and quadrupole couplings", "method": {"name": "r²SCAN", "program": "dft", "known_error": "These runs use's own PAW data, which differ from the ground state's."}, "notes": ["The gradients are for atoms at rest. Vzz is the tensor's principal value of largest size. A coupling is the size of eQVzz/h, for the isotope's tabulated quadrupole moment Q (Stone, IAEA, INDC(NDS)-0833, 2021). A site's number counts its element's sites in the structure's order.", "Spin–orbit coupling is left out, which can move the gradients at and beside Au. In our tests it moved some heavy elements' by next to nothing, and Bi's in Bi₂Se₃ by over half.", "At La1, La2, Ge1 and Ge2, a coarser mesh of k-points may change the gradient by up to a quarter, or by 0.04 × 10²¹ V/m² where it is small."], "caution": "Some of these results are doubtful; see the notes after them.", "values": {"sites": {"La1": {"Vzz_1e21_V_per_m2": 1.86, "asymmetry": 0.52, "isotope": "139La", "quadrupole_coupling_size_MHz": 9.27, "highest_NQR_line_MHz": 1.93}, "La2": {"Vzz_1e21_V_per_m2": -2.43, "asymmetry": 0.61, "isotope": "139La", "quadrupole_coupling_size_MHz": 12.1, "highest_NQR_line_MHz": 2.5}, "Au": {"Vzz_1e21_V_per_m2": 28.9, "asymmetry": 0.11, "Vzz_axis": "at 85° to its shortest bond (to Ge)", "isotope": "197Au", "quadrupole_coupling_size_MHz": 382, "highest_NQR_line_MHz": 192}, "Ge1": {"Vzz_1e21_V_per_m2": 7.31, "asymmetry": 0.85, "isotope": "73Ge", "quadrupole_coupling_size_MHz": 34.7, "highest_NQR_line_MHz": 5.43}, "Ge2": {"Vzz_1e21_V_per_m2": 11.1, "asymmetry": 0.6, "isotope": "73Ge", "quadrupole_coupling_size_MHz": 52.6, "highest_NQR_line_MHz": 8.51}}}, "structure": {"cell": {"a": 11.449, "b": 4.432, "c": 8.654, "beta": 100.92}, "sites": [["La", "2a", 0, 0, 0], ["La", "4i", 0.3366, 0, 0.3305], ["Au", "4i", 0.3841, 0, 0.7164], ["Ge", "4i", 0.0526, 0, 0.3853], ["Ge", "4i", 0.2856, 0, 0.954]], "relaxed_in": "r²SCAN", "starting_structure": "a calculated one from the Alexandria database"}, "ground_state": {"method": "r²SCAN", "program": "dft", "energy_above_hull_meV_per_atom": 0, "magnetic_order": "none"}, "notes_on_the_results": {"notes": ["By Löwdin's projections in the DFT code, Au's d orbitals hold 9.55 electrons, and dxy + dx²−y² − (dxz + dyz)/2 − dz² is −0.07, with z along the axis of Vzz. These counts move charge from anions to cations, so they compare only between sites with like neighbours, and to about 0.03 electron. A positive imbalance makes Vzz more positive, but uneven p orbitals, which aren't counted, often outweigh it.", "The gradient at Au is less sure than the known error says. Those of linear gold(I) were 11 to 38% too small, and those of square-planar gold(III) up to 1.9 mm/s off, most of all where the measured one is near zero.", "Where the asymmetry is near 1, Vzz's sign and axis say little."]}, "run_times": {"this_property": ["r²SCAN single point with electric field gradients (9 atoms, 1,920 k-points): 2.6 min on 16 vCPUs (Intel Xeon).", "r²SCAN single point with electric field gradients on a coarser k-mesh as a check (9 atoms, 960 k-points): 76 s on 4 vCPUs (Intel Xeon).", "r²SCAN single point (9 atoms, 450 k-points): 16 s on 16 vCPUs (AMD EPYC).", "Together these used 50 vCPU-minutes."]}}